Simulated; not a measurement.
{"formula": "C17H13N3O", "space_group": "P-1", "property": "relaxed structure and formation energy", "method": {"name": "r²SCAN+rVV10", "program": "dft", "known_error": "On molecular and organic crystals with hydrogen in our tests, none with a Hubbard U, it put 14 formation energies 0.1 eV per atom below their measured enthalpies, and made volumes 5% too small, on average. Its competing phases and elements may have used any of our builds. Put on one zero, their energies agreed within 0.13 meV per atom in nine of ten, but about one magnetic run in fifty ended in another state."}, "notes": ["The hull is built from a list of measured and predicted phases of these elements, in the same method. Most of those were relaxed by a learned potential and then loosely by DFT, which in a few left the potential's cell as it was.", "The formation energy leaves out zero-point energy, which matters with so much hydrogen.", "The cohesive energy is relative to free atoms, and not to free molecules.", "An organic compound can lie far above the hull and still keep, since its bonds change only over high barriers.", "The groups are judged by their atoms' distances, and leave out bonds to metals.", "A label such as C1 counts that element's sites, in the structure's order.", "The formation energy is relative to graphite, H₂ molecules, O₂ molecules and N₂ molecules.", "Our list of phases has no other structure of this formula, so none was compared.", "In a crystal of molecules, the gap in r²SCAN+rVV10 was typically 35 to 45% narrower than by G₀W₀ in our tests."], "values": {"formation_energy_eV_per_atom": 0.031, "energy_above_hull_meV_per_atom": 275, "cohesive_energy_eV_per_atom": 5.22, "band_gap_eV": 2.34, "gap_is_direct": false, "least_direct_gap_eV": 2.38, "density_g_per_cm3": 1.39, "volume_Å3_per_atom": 9.67, "magnetic_order": "none", "covalent_groups_of_non_metals_per_formula_unit": {"C17H13N3O": 1}, "dimensions_of_bonding": 0, "is_polar": false, "nearest_neighbours_Å": {"C–H": 1.08, "C–O": 1.22, "C–N": 1.26, "C–C": 1.38}, "neighbours": {"C1, C2, C3, C4, C5, C9, C10, C14, C15 and C16": "1 H at 1.08 Å and 2 C at 1.38 to 1.40 Å (C–C–C 119 to 121°)", "C6": "3 C (2 at 1.40 and 1 at 1.43 Å)", "C7 and C17": "1 N at 1.26 to 1.29 Å and 2 C at 1.43 to 1.48 Å", "C8": "1 O at 1.22 Å, 1 N at 1.38 Å and 1 C at 1.49 Å", "C11": "3 C (2 at 1.46 and 1 at 1.49 Å) and 1 N at 1.54 Å", "C12": "3 H (2 at 1.09 and 1 at 1.10 Å) and 1 C at 1.48 Å", "C13": "2 C at 1.40 Å and 1 N at 1.40 Å", "H1, H2, H3, H4, H5, H6, H7, H8, H9, H10, H11, H12 and H13": "1 C at 1.08 to 1.10 Å", "O": "1 C at 1.22 Å", "N1": "2 C at 1.26 and 1.54 Å (62° apart)", "N2": "2 C at 1.38 and 1.40 Å and 1 N at 1.41 Å", "N3": "1 C at 1.29 Å and 1 N at 1.41 Å (C–N–N 108°)"}, "lowest_mixture_of_other_formulas": [{"formula": "C", "share_of_atoms": 0.485}, {"formula": "NH3", "space_group": "P2_13", "share_of_atoms": 0.235, "formation_energy_eV_per_atom": -0.365, "structure_is_from": "the Materials Project"}, {"formula": "NH3·H2O", "space_group": "Pbca", "share_of_atoms": 0.206, "formation_energy_eV_per_atom": -0.675}, {"formula": "CH4", "space_group": "I-43m", "share_of_atoms": 0.073, "formation_energy_eV_per_atom": -0.258, "structure_is_from": "the Materials Project"}], "energy_above_that_mixture_meV_per_atom": 275}, "structure": {"cell": {"a": 8.016, "b": 9.11, "c": 9.36, "alpha": 75.16, "beta": 85.33, "gamma": 86.17}, "sites": [["C", "2i", -0.0049, 0.2041, 0.2097], ["C", "2i", 0.04, 0.4627, 0.3077], ["C", "2i", 0.0654, 0.5288, 0.8042], ["C", "2i", 0.0875, 0.6578, 0.8535], ["C", "2i", 0.1009, 0.1943, 0.3222], ["C", "2i", 0.1242, 0.3243, 0.3705], ["C", "2i", 0.2367, 0.3201, 0.4828], ["C", "2i", 0.2695, 0.135, 0.7397], ["C", "2i", 0.2699, 0.8991, 0.0277], ["C", "2i", 0.2743, 0.7806, 0.1547], ["C", "2i", 0.3418, 0.2268, 0.5957], ["C", "2i", 0.3665, 0.7875, 0.547], ["C", "2i", 0.392, 0.9015, 0.9116], ["C", "2i", 0.3984, 0.6645, 0.1688], ["C", "2i", 0.4805, 0.3317, 0.9471], ["C", "2i", 0.4826, 0.2144, 0.0754], ["C", "2i", 0.4935, 0.8454, 0.4259], ["H", "2i", 0.0233, 0.8957, 0.8291], ["H", "2i", 0.0575, 0.5622, 0.347], ["H", "2i", 0.1287, 0.4208, 0.8524], ["H", "2i", 0.1691, 0.6512, 0.9421], ["H", "2i", 0.1699, 0.0888, 0.3694], ["H", "2i", 0.1737, 0.9891, 0.0184], ["H", "2i", 0.1784, 0.7816, 0.243], ["H", "2i", 0.2587, 0.8673, 0.5436], ["H", "2i", 0.3248, 0.6782, 0.5384], ["H", "2i", 0.3837, 0.4218, 0.9386], ["H", "2i", 0.3867, 0.2105, 0.1641], ["H", "2i", 0.4027, 0.5734, 0.2693], ["H", "2i", 0.4189, 0.7667, 0.6551], ["O", "2i", 0.1332, 0.1551, 0.8025], ["N", "2i", 0.3044, 0.4002, 0.5506], ["N", "2i", 0.3907, 0.0205, 0.7822], ["N", "2i", 0.4685, 0.9654, 0.3199]], "relaxed_in": "r²SCAN+rVV10", "before_relaxation": {"source": "a measured one from the Crystallography Open Database", "space_group": "P-1", "cell": {"a": 8.115, "b": 9.3, "c": 9.695, "alpha": 74.07, "beta": 85.71, "gamma": 85.97}, "sites": [["C", "2i", 0.0025, 0.2052, 0.2193], ["C", "2i", 0.0413, 0.4602, 0.3076], ["C", "2i", 0.0619, 0.5338, 0.8008], ["C", "2i", 0.0807, 0.6611, 0.8447], ["C", "2i", 0.1062, 0.1977, 0.3285], ["C", "2i", 0.1264, 0.326, 0.372], ["C", "2i", 0.2372, 0.3217, 0.4832], ["C", "2i", 0.2699, 0.137, 0.7338], ["C", "2i", 0.2712, 0.9018, 0.0161], ["C", "2i", 0.2756, 0.7839, 0.1398], ["C", "2i", 0.3409, 0.2282, 0.5939], ["C", "2i", 0.3695, 0.7845, 0.542], ["C", "2i", 0.3919, 0.9063, 0.9058], ["C", "2i", 0.3987, 0.6714, 0.1552], ["C", "2i", 0.4815, 0.3232, 0.9547], ["C", "2i", 0.4838, 0.2068, 0.0798], ["C", "2i", 0.4946, 0.8412, 0.4238], ["H", "2i", 0.0085, 0.8823, 0.8126], ["H", "2i", 0.054, 0.5497, 0.3412], ["H", "2i", 0.1199, 0.4375, 0.8448], ["H", "2i", 0.153, 0.6557, 0.9243], ["H", "2i", 0.1669, 0.1054, 0.3748], ["H", "2i", 0.1859, 0.9816, 0.0042], ["H", "2i", 0.189, 0.7826, 0.2162], ["H", "2i", 0.266, 0.851, 0.5302], ["H", "2i", 0.343, 0.6859, 0.5412], ["H", "2i", 0.394, 0.4024, 0.9485], ["H", "2i", 0.3976, 0.1995, 0.1565], ["H", "2i", 0.4, 0.5878, 0.2443], ["H", "2i", 0.417, 0.7749, 0.6351], ["O", "2i", 0.135, 0.1554, 0.7927], ["N", "2i", 0.302, 0.4003, 0.5484], ["N", "2i", 0.3899, 0.0254, 0.7781], ["N", "2i", 0.4683, 0.9592, 0.3195]]}}, "measured": ["Measured at 200 K: a = 8.115 Å, b = 9.300 Å, c = 9.695 Å, α = 74.07°, β = 85.71° and γ = 85.97° (Journal of Organic Chemistry, 2003; COD 4022377). The relaxed volume is 6.1% smaller. In the measured cell, the relaxed fractional coordinates put every atom but H within 0.14 Å of its measured place, and every H within 0.27 Å. A measured place of H is often rough, above all where it was found with X-rays, which hardly see H and put it too near the atom that it is bonded to."], "notes_on_the_results": {"notes": ["DFT reaches this structure both by itself and after a learned potential has taken the relaxation's first steps. No distortion of lower symmetry was looked for, except any that an order of spins or orbitals brings, so the crystal may be unstable against one.", "Its volume ends 6% smaller than in the measured structure from which it began. The calculation leaves out thermal and zero-point expansion.", "The strongest bonds, judged by their lengths, form separate C₁₇H₁₃ON₃ groups, and the shortest contact between those is H–H at 2.23 Å. Between atoms other than H it is C–N at 3.12 Å.", "No moments survive from a start with parallel spins.", "The band gap is indirect, from the zone-boundary point k = (0.5, 0.5, 0) to the zone-boundary point k = (0, 0.5, 0.5). The least direct gap lies at a point near k = (0.04, −0.24, 0.36). Here k is in the reciprocal axes of the conventional cell."]}, "run_times": {"relaxation_and_ground_state": ["The learned potential PET-MAD, first guess at the structure, which DFT may not use (68 atoms): 2.5 min on 4 vCPUs (AMD EPYC).", "r²SCAN+rVV10 single point, 2 runs (68 atoms, 18 k-points, spin-polarised): 11 to 14 s each on 16 vCPUs (AMD EPYC).", "r²SCAN+rVV10 relaxation, 4 runs (68 atoms): from 12 s (18 k-points, 2 steps) to 28 s (18 k-points, 16 steps) on 16 vCPUs (AMD EPYC), summing to 84 s.", "r²SCAN+rVV10 single point with band energies, 3 runs (68 atoms, 18 k-points): from 10 s (bands at 15 k-points) to 48 s (bands at 67 k-points) on 16 vCPUs, summing to 76 s.", "Together these used 60 vCPU-minutes."]}}